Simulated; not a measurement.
{"formula": "Cu2HgSnTe4", "space_group": "I-42m", "property": "dilute substitutional solute", "of": {"solute": "Si"}, "method": {"name": "r²SCAN+rVV10 supercell, relaxed in a fixed cell and corrected for its strain", "program": "dft", "known_error": "In pure non-magnetic metals, plain r²SCAN missed 22 measured heats of solution by 0.13 eV on average and up to 0.5, 32 changes of volume by 0.6 Å³ and up to 3.8, with transition metals' the worst, and 18 bindings with a vacancy by 0.07 eV and up to 0.2, and all three heats at saturation were 0.3 to 0.7 eV too high; no compound was checked."}, "notes": ["One atom of Si took the place of one of Sn or Te or Hg or Cu in a supercell of 48 atoms that repeats every 11.6 Å, and the atoms were relaxed in the fixed cell. Each of four unlike sites was calculated.", "The values leave out spin–orbit coupling.", "The remaining notes are on the crystal's structure and ground state.", "r²SCAN+rVV10 puts Cu's and Ag's filled d levels too high, so such a compound's gap is typically 0.6 to 1.1 eV too narrow, and can close."], "caution": "Some of these results are doubtful; see the notes after them.", "structure": {"cell": {"a": 6.22, "c": 12.295}, "sites": [["Cu", "4d", 0, 0.5, 0.25], ["Hg", "2a", 0, 0, 0], ["Sn", "2b", 0, 0, 0.5], ["Te", "8i", 0.2476, 0.2476, 0.3574]], "relaxed_in": "r²SCAN+rVV10", "starting_structure": "a calculated one from the Materials Project"}, "values": {"replaces": "Sn", "heat_of_solution_from_its_element_eV": -0.09, "chemical_potential_of_the_replaced_atom_for_that_heat_from_its_element_eV": -0.5, "heat_of_solution_at_saturation_eV": 0.1, "change_of_volume_Å3_per_solute_atom": -17.8}, "ground_state": {"method": "r²SCAN+rVV10", "program": "dft", "energy_above_hull_meV_per_atom": 2, "magnetic_order": "none"}, "notes_on_the_results": {"notes": ["Its heat of solution on Sn is −0.09 eV, counted from Si (space group Fd-3m), so dissolving it gives off heat. That is for the growth of the host that favours the solute most, with a chemical potential, counted from the element at 0 K, of −0.50 eV for Sn, in equilibrium with solid SnTe from the Materials Project and solid Sn₄Te₅ (structure by analogy). The heat would be 1.45 eV on Te, 1.46 eV on Hg and 2.34 eV on Cu, in the growth that favours each. So those differences needn't be site preferences. The Si prefers the site of Sn to that of Hg by 1.55 eV where the host is grown poorest in Sn or Hg or Cu, and the site of Sn to that of Te by 1.39 eV where it is poorest in Te. At saturation the heat on Sn is 0.10 eV, with chemical potentials, counted from the elements at 0 K, of −0.13 eV for Si and −0.43 eV for Sn, in equilibrium with solid SnTe from the Materials Project, solid Cu₅Sn₂Te₇ from the Materials Project and solid Cu₃SiTe₄ from Alexandria. That heat depends on how stable solid Cu₃SiTe₄ really is, for which only a predicted structure was used. The higher the heat at saturation, the less dissolves.", "With the Si on Sn, relaxing moves the nearest atoms: 4 Te by 0.22 Å inwards. The Si stays on the site, and as nearest neighbours has 4 Te at 2.58 Å. By the cell's stress and the host's bulk modulus, each atom of Si would shrink the crystal by 17.8 Å³, or 60% of a mean atom's volume. For the fixed cell's strain, 0.02 eV has been taken off its energy there. This state has no moments, and no run started with one on the solute.", "On Te the Si would change the volume by −17.4 Å³, and has 2 Cu at 2.30 Å, 1 Hg at 2.47 Å and 1 Sn at 2.62 Å. On Hg it would change the volume by −1.8 Å³, and has 4 Te at 2.57 to 2.62 Å. On Cu it would change the volume by +16.0 Å³, and has 4 Te at 2.47 to 2.60 Å.", "No site between the atoms was calculated. Each cell was relaxed again after the Si had been pushed 0.3 Å off its place, so that no symmetry could hold it. That gained no more than 0.02 eV. A lower form may still have been missed. Zero-point motion and the entropy of vibrations are left out.", "Only the neutral solute was calculated. The host's bands only touch or overlap slightly, so the real crystal may have a gap, and a charged solute may then cost less."]}, "run_times": {"this_property": ["Choice of a supercell: 3 s on 16 vCPUs (Intel Xeon).", "r²SCAN+rVV10 single point (8 atoms, 720 k-points): 59 s on 16 vCPUs (AMD EPYC).", "r²SCAN+rVV10 single point, 10 runs: from 47 s (8 atoms, 720 k-points) to 4.4 min (48 atoms, 120 k-points) on 16 vCPUs (AMD EPYC), summing to 24 min.", "r²SCAN+rVV10 relaxation in a fixed cell, 12 runs (48 atoms, 12 k-points): from 55 s (5 steps) to 4.2 min (21 steps) on 16 vCPUs (AMD EPYC), summing to 18 min.", "Together these used 12 vCPU-hours.", "Its runs, timed or not, include those on the perfect crystal, but not any shared ones behind its elements' energies and its competing phases."]}}